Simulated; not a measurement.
{"formula": "Y3Ag8", "space_group": "C2/m", "property": "orbital make-up of the electronic states", "method": {"name": "r²SCAN, with Löwdin's projections of the states", "program": "our DFT code", "known_error": "In our tests on 61 crystals, our DFT code and VASP agreed within 0.05 eV on a centre and 1 point on a share nine times in ten, but another choice of orbitals often changes a share by 10 to 60% of itself, and typically moves a centre by 0.1 eV, or by 0.3 for an early metal's d and 0.7 for a metal's p."}, "notes": ["Our DFT code projects the states on free atoms' orbitals, made orthogonal by Löwdin's method, and our own script averages over energy, so counts and shares are approximate.", "A shell's centre is the mean energy of the middle 80% of its filled states, over all its element's atoms, and its marks are the means around their 10% and 90% points. Its count includes its share of the bonds, so a formally empty shell has one too.", "Energies are from the Fermi level, and states are counted down to −12 eV, or −17 for Y 4d. A shell may have gaps between its marks, so its centre is a mean and needn't be a level. Weight in a distant band can pull a mark far out, and the centre too.", "Densities of states are of both spins, and are converged to about 5%, except beside narrow peaks and in dips. Those at the Fermi level are averaged over about 0.1 eV, so beside a steep edge they take in its tail.", "The d shell of Y is wide enough to take in part of the neighbours' states, so its weight in the filled states and at the Fermi level can be too high."], "caution": "Some of these results are doubtful; see the notes after them.", "structure": {"cell": {"a": 9.58, "b": 4.214, "c": 11.544, "beta": 105.47}, "sites": [["Y", "2a", 0, 0, 0], ["Y", "4i", 0.1097, 0, 0.6457], ["Ag", "4i", 0.1617, 0, 0.2698], ["Ag", "4i", 0.273, 0, 0.9079], ["Ag", "4i", 0.3672, 0, 0.5424], ["Ag", "4i", 0.4459, 0, 0.1762]], "relaxed_in": "r²SCAN", "starting_structure": "a calculated one from the Alexandria database"}, "values": {"filled_shells": {"Y 4d": {"electrons_per_atom": 2.3, "centre_eV": -2.38, "lower_mark_eV": -5.8, "upper_mark_eV": -0.3}, "Ag 4d": {"electrons_per_atom": 9.8, "centre_eV": -5.17, "lower_mark_eV": -6.0, "upper_mark_eV": -4.2}}, "states_at_the_fermi_level_per_eV_per_atom": 0.52, "mean_states_per_eV_per_atom_in_ranges_from_the_fermi_level": {"−1.5 to 0 eV": 0.39, "−0.3 to 0 eV": 0.46, "0 to 0.3 eV": 0.45, "0 to 1.5 eV": 0.51}, "shares_at_the_fermi_level_percent": {"Y 4d": 51, "Ag 4d": 6, "the rest": 43}, "states_at_the_fermi_level_per_eV_per_atom_of_its_element": {"Y 4d": 0.96, "Ag 4d": 0.046}}, "ground_state": {"method": "r²SCAN", "program": "our DFT code", "energy_above_hull_meV_per_atom": 62, "magnetic_order": "none"}, "notes_on_the_results": {"notes": ["Within 1.5 eV of the Fermi level the density of states, per eV and atom and averaged over about 0.1 eV, is highest (0.61) at +0.90 eV. Within 1.5 eV of the Fermi level it is lowest (0.31) at the lower end of that range.", "The rest of the states lies in shells that aren't named, such as most elements' outer s, or in no orbital, as between the atoms. At the Fermi level it is so large that the named shells are a poor description. Most metals' empty p shells aren't projected on, so their neighbours' counts and shares take in part of that weight."]}, "run_times": {"this_property": ["Our DFT code, r²SCAN single point with density of states (11 atoms, 10×10×10 k-mesh, 18×18×18 k-mesh for the density of states): 13 min on 16 vCPUs (Intel Xeon)."]}}